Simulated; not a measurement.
{"formula": "BaCaAu2P2", "space_group": "P-3m1", "property": "relaxed structure and formation energy", "method": {"name": "r²SCAN", "program": "our DFT code", "known_error": "On compounds other than oxides and halides in our tests, it missed measured formation enthalpies by 0.06 eV per atom and volumes by 1.6% on average. Its competing phases and elements may have used one too. Put on one zero, their energies agreed within 0.13 meV per atom in nine of ten, but about one magnetic run in fifty ended in another state."}, "notes": ["A learned potential took the relaxation's first steps, and DFT finished it. No distortion of lower symmetry was looked for, except any that an order of spins or orbitals brings, so the crystal may be unstable against one.", "The values with spin–orbit coupling rest on a further run, with no atom moved. All the others leave it out. In our tests on six compounds, our DFT code and VASP differed by 0.01 eV per atom on average in the coupling's effect on the formation energy.", "The hull is built from a list of measured and predicted phases of these elements, in the same method. Most of those were relaxed by a learned potential and then loosely by DFT, which in a few left the potential's cell as it was.", "In our tests the cohesive energies of 22 transition metals missed by 0.4 eV per atom on average, and a compound carries its elements' errors in proportion.", "The states at the Fermi level are averaged over about 0.1 eV.", "The formation energy is relative to bcc Ba, fcc Ca, fcc Au and black P (measured enthalpies usually start from red P or else from white P, which lies higher).", "Our list of phases has no other structure of this formula, so none was compared."], "values": {"formation_energy_eV_per_atom": -1.028, "energy_above_hull_meV_per_atom": 0, "cohesive_energy_eV_per_atom": 3.98, "band_gap_eV": 0.0, "states_at_fermi_level_per_eV_per_atom": 0.08, "unenhanced_sommerfeld_coefficient_mJ_per_K2_per_mol_of_atoms": 0.19, "density_g_per_cm3": 7.58, "volume_Å3_per_atom": 23.13, "magnetic_order": "none", "formation_energy_with_spin_orbit_eV_per_atom": -1.038, "band_gap_with_spin_orbit_eV": 0.0, "states_at_fermi_level_with_spin_orbit_per_eV_per_atom": 0.07, "dimensions_of_bonding": 3, "is_polar": false, "nearest_neighbours_Å": {"Au–P": 2.51, "Ca–Au": 3.13, "Ba–P": 3.39}, "neighbours": {"Ba": "6 P at 3.39 Å [BaP₆ octahedron, angles 80 to 100°]", "Ca": "6 Au at 3.13 Å and 6 P at 3.19 Å [CaP₆ octahedron, angles 86 to 94°]", "Au": "3 P at 2.51 Å and 3 Ca at 3.13 Å [AuP₃ trigonal plane]", "P": "3 Au at 2.51 Å, 3 Ca at 3.19 Å and 3 Ba at 3.39 Å"}, "shortest_distances_of_other_pairs_Å": {"Ba–Au": 3.45}, "lowest_mixture_of_other_formulas": [{"formula": "BaAuP", "space_group": "P6_3/mmc", "share_of_atoms": 0.5, "formation_energy_eV_per_atom": -1.042, "structure_is_from": "the Materials Project"}, {"formula": "CaAuP", "space_group": "P6_3/mmc", "share_of_atoms": 0.5, "formation_energy_eV_per_atom": -1.014, "structure_is_from": "the Materials Project"}], "energy_above_that_mixture_meV_per_atom": 0}, "structure": {"cell": {"a": 4.346, "c": 8.486}, "sites": [["Ba", "1a", 0, 0, 0], ["Ca", "1b", 0, 0, 0.5], ["Au", "2d", "1/3", "2/3", 0.2792], ["P", "2d", "1/3", "2/3", 0.7315]], "relaxed_in": "r²SCAN", "before_relaxation": {"source": "a calculated one from the Open Quantum Materials Database", "space_group": "P-3m1", "cell": {"a": 4.376, "c": 8.551}, "sites": [["Ba", "1a", 0, 0, 0], ["Ca", "1b", 0, 0, 0.5], ["Au", "2d", "1/3", "2/3", 0.2805], ["P", "2d", "1/3", "2/3", 0.7315]]}}, "notes_on_the_results": {"notes": ["Through its 6 P, Ba shares faces with 2 Ca, edges with 6 Ba and 6 Au, and corners with 12 Ca and 6 Au. Through its 6 P, Ca shares faces with 2 Ba, edges with 6 Ca and 6 Au, and corners with 12 Ba and 6 Au. Through its 3 P, Au shares edges with 3 Ba and 3 Ca, and corners with 3 Ba, 3 Ca and 6 Au (Au–P–Au 120°).", "The relaxed crystal is itself among the listed phases, one from OQMD.", "No lower state came from starting with parallel spins.", "It has no gap, as the valence and conduction bands overlap, by at least 0.30 eV.", "With spin–orbit coupling it has no gap, as the valence and conduction bands overlap by at least 0.26 eV. Without it there is none, as they overlap by at least 0.30 eV. The two overlaps come from different k-points, so a change in them needn't all be the coupling's."]}, "run_times": {"relaxation_and_ground_state": ["The learned potential PET-MAD, first guess at the structure, which DFT may not use (6 atoms): 10 s on 4 vCPUs (Intel Xeon).", "Our DFT code, r²SCAN single point, 5 runs (6 atoms): from 7 s (243 k-points, light settings) to 16 s (882 k-points) on 4 vCPUs (AMD EPYC), summing to 51 s.", "Our DFT code, r²SCAN relaxation (6 atoms, 375 k-points, 4 steps): 15 s on 4 vCPUs (AMD EPYC).", "Our DFT code, r²SCAN single point with band energies, 3 runs (6 atoms, 405 k-points): from 10 s (bands at 14 k-points) to 23 s (bands at 208 k-points) on 4 vCPUs (AMD EPYC), summing to 46 s.", "Our DFT code, r²SCAN single point with band energies (6 atoms, 405 k-points, bands at 583 k-points): 11 s on 16 vCPUs (AMD EPYC).", "Our DFT code, r²SCAN single point with density of states (6 atoms, 196 k-points, 1,568-point k-mesh for the density of states): 21 s on 4 vCPUs (AMD EPYC).", "Our DFT code, r²SCAN+SOC single point with density of states (6 atoms, 196 k-points, 1,568-point k-mesh for the density of states): 19 s on 16 vCPUs (AMD EPYC).", "Our DFT code, r²SCAN+SOC single point with band energies (6 atoms, 196 k-points, bands at 10 k-points): 15 s on 4 vCPUs (AMD EPYC).", "Together these used 19 vCPU-minutes."]}}